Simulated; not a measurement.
{"formula": "MnO2", "space_group": "P4_2/m", "property": "altermagnetism and spin splitting", "method": {"name": "r²SCAN+U (U = 1.7 eV on Mn)", "program": "dft", "known_error": "Its classing of a given order agreed with a second analysis for all 137 antiferromagnets in our tests, and r²SCAN overstated the largest splitting by 40% in the one metal that we set against photoemission (Yang et al., arXiv:2405.12575)."}, "notes": ["A mean splitting is over a k-mesh with points where symmetry allows no splitting, which in our tests made it typically 5% too low, and can hide most of a small one.", "The remaining notes are on the crystal's structure and ground state.", "In our tests on oxides, the gap in r²SCAN with a U missed measured ones by 0.5 eV on average, and was about as often too wide as too narrow.", "r²SCAN+U can choose the wrong magnetic order, or give one to a crystal that really has none."], "caution": "The crystal's structure or ground state is in some doubt; see the notes after the results.", "values": {"is_altermagnet": true, "largest_spin_moment_within_a_sphere_μB": 2.7, "wave_type": "d", "mean_splitting_in_the_top_1_eV_of_filled_states_eV": 0.035, "mean_splitting_in_the_bottom_1_eV_of_empty_states_eV": 0.024, "largest_splitting_in_those_filled_states_eV": 0.195, "is_clearly_below_other_sorts_of_order": true, "best_other_order_less_best_altermagnet_meV_per_magnetic_atom": 3.5}, "measured": ["Measured on MnO2 (rutile, P42/mnm): ordered moment 2.34 μB (for Mn, neutron scattering).", "Measured on MnO2 (P42/mnm): ordered moment 2.34 μB (for Mn)."], "structure": {"cell": {"a": 9.344, "c": 2.864}, "sites": [["Mn", "2c", 0, 0.5, 0], ["Mn", "4j", 0.2341, 0.0175, 0], ["O", "4j", 0.0842, 0.1525, 0], ["O", "4j", 0.1121, 0.6703, 0], ["O", "4j", 0.4049, 0.9051, 0]], "relaxed_in": "r²SCAN+U (U = 1.7 eV on Mn)", "starting_structure": "a calculated one from the Materials Project"}, "ground_state": {"method": "r²SCAN+U", "program": "dft", "energy_above_hull_meV_per_atom": 27, "magnetic_order": "antiferromagnetic"}, "notes_on_the_results": {"notes": ["In the calculated order, spins are parallel out to 2.87 Å, and opposed in all of the Mn2–Mn2 pairs at 3.42 Å and in none at 4.39 Å. An element's sites are numbered as they come in the structure. The real crystal's pattern can be another.", "It is an altermagnet, of d-wave type. No translation or inversion takes one spin's atoms to the other's, but a fourfold screw rotation does. So the two spins' bands are split, with a sign that changes across two surfaces through Γ. Of the orders that were searched, the best that isn't an altermagnet lies 8.2 meV per Mn higher. That compares the best order of each sort on the structure and k-points of the search's rougher runs, and so leaves out what each gains by relaxing. An order that alternates from cell to cell is no altermagnet. For each of the 5 distinct ways to double the cell, the one that is most like this order was also run, with no atom moved from this order's own relaxed structure. The lowest of those, which alternates across the (100) planes, lies 3.5 meV per Mn higher. The energy that is given for the best other order counts the lowest of the doubled cells too.", "The splittings leave out spin–orbit coupling, and are between each band and the same band of the other spin at its k-point. The largest splitting found in the top 1 eV of the filled states is 0.20 eV, between −1.14 and −0.95 eV from the valence top, at a point near k = (0.5, 0, 0.14). Bands are paired in order of energy, which understates a splitting where they cross. Here k is in the reciprocal axes of the conventional cell.", "The remaining notes are on the crystal's structure and ground state.", "The crystal lies 27 meV per atom above another structure of this formula, a measured one (COD 1514234) in space group P4_2/mnm."]}, "run_times": {"this_property": ["r²SCAN+U single point, 6 runs (spin-polarised): from 12 s (18 atoms, 96 k-points) to 48 s (36 atoms, 48 k-points) on 16 vCPUs (AMD EPYC), summing to 3.7 min."]}}